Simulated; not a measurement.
{"formula": "Al2GeO4F2", "space_group": "Pnma", "property": "point defect", "of": {"defect": "Al on Ge's site"}, "method": {"name": "HSE06 supercell at one k-point, with the atoms held where r²SCAN left them after a search in PBEsol, and corrected for its size", "program": "VASP 6.6.1, with our DFT code for the band gap and the permittivities, and pydefect 0.10.1 for the correction", "known_error": "This sort of defect wasn't checked systematically, but donors' levels deeper than 0.1 eV were 0.3 eV from measured ones on average, and anion vacancies' 0.5 eV; it binds localised holes less deeply than our study in r²SCAN, by up to 2 eV in the widest gaps."}, "notes": ["Charges from +1 to −1 were calculated, in a supercell of 72 atoms whose images lie 9.5 Å apart. There, at one mean-value k-point, away from Γ, VASP relaxed eight defect structures with PBEsol, and then, with r²SCAN, the best at each charge that the defect held. A relaxation stops, often at its first step in the second functional, once it is predicted to gain under 4 meV more in the first or 8 meV in the second, and that gain is counted. One that runs out of steps may have up to 50 meV left. The size correction (after Kumagai and Oba) uses a static permittivity of 6.6 to 7.0 by axis.", "Only the nearest neighbours are listed, so longer bonds may be left out.", "The remaining notes are on the crystal's structure and ground state.", "The gap in r²SCAN is typically 20 to 30% too narrow, by our tests."], "caution": "Some of these results are doubtful; see the notes after them.", "structure": {"cell": {"a": 8.988, "b": 8.529, "c": 4.758}, "sites": [["Al", "8d", 0.131, 0.082, 0.093], ["Ge", "4c", 0.4399, 0.25, 0.9003], ["O", "4c", 0.0345, 0.25, 0.2786], ["O", "4c", 0.2462, 0.25, 0.9563], ["O", "8d", 0.0088, 0.5838, 0.2063], ["F", "8d", 0.249, 0.5534, 0.8959]], "relaxed_in": "r²SCAN", "starting_structure": "a measured one from the Crystallography Open Database"}, "values": {"host_band_gap_eV": 6.47, "stable_charges": [0, -1], "further_charges_may_be_stable": true, "transition_levels": [{"charges": "0/-1", "above_valence_band_eV": 1.23, "below_conduction_band_eV": 5.23}]}, "ground_state": {"method": "r²SCAN", "program": "our DFT code", "energy_above_hull_meV_per_atom": 0, "magnetic_order": "none"}, "notes_on_the_results": {"notes": ["VASP then ran HSE06 on two of the defect's structures and on the perfect cell, with the atoms held. Those are the states that were stable in r²SCAN or might become so, and the hybrid hasn't tested any other charge. The valence-band top is the perfect cell's highest level, moved by r²SCAN's step from its k-point to the true top, and the gap of 6.5 eV is HSE06's by our DFT code.", "As the Fermi level rises through the gap, the defect's charge goes from 0 to −1. (0/−1) lies 1.23 eV above the valence-band top and 5.23 eV below the conduction-band bottom. No positive state was found to be stable in the gap (but no starting structure put a second hole into the first one's distortion).", "Counting from the valence-band top, the study from r²SCAN's energies, in the same gap, has (0/−1) at 2.29 eV. That study's energy at a charge of 0 isn't plain r²SCAN's, whose self-interaction tends to spread a carrier. The trapped hole's energy is taken from its orbital, as calculated in the same structure without that carrier.", "At a charge of −1, it has 4 O at 1.76 Å, where Ge had 4 O at 1.75 Å. At a charge of 0, with one unpaired electron and 81% of the atoms' spin on one O, it has 4 O at 1.73 to 1.88 Å, where Ge had 4 O at 1.75 Å.", "With self-interaction taken out, the study in r²SCAN traps a hole 2.29 eV from the valence-band top, at a charge of 0. Methods can differ by half an eV or more on such a carrier, even on one structure.", "HSE06 often makes so wide a gap too narrow, by a few tenths of an eV or, in the widest, by over 2 eV, so levels may lie further from one edge or both than is given, and one just inside the true gap may be missed."]}, "run_times": {"this_property": ["Our DFT code, r²SCAN single point (36 atoms, 24 k-points): 13 s on 4 vCPUs (AMD EPYC).", "Our DFT code, HSE06 single point (36 atoms, 16 k-points): 64 s on 16 vCPUs (AMD EPYC).", "Our DFT code, r²SCAN single point with band energies (36 atoms, 54 k-points, bands at 4 k-points): 11 s on 16 vCPUs (AMD EPYC).", "Our DFT code, r²SCAN DFPT Γ-point phonons, permittivity and Born charges with their ground state (36 atoms, 24 k-points, further k-points of its own for the field's response): 81 s on 16 vCPUs (AMD EPYC).", "pydefect, finite-size charge corrections, 14 runs: 2 s each on 4 vCPUs (AMD EPYC), summing to 28 s.", "Its runs, timed or not, include those on the perfect crystal, and the semilocal search for the defect's structures."]}}